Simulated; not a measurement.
{"formula": "La4N2TeSe2", "space_group": "C2/m", "property": "spin–orbit splittings at the band edges", "method": {"name": "r²SCAN with spin–orbit coupling", "program": "dft", "known_error": "In our tests on 11 semiconductors with no atom heavier than tellurium, r²SCAN's split-off energies were typically 5% under the measured ones (in Carrier and Wei, arXiv:cond-mat/0403409), while its gaps are usually too narrow, and its spin splittings have had only one test against measurement (Sakano et al., arXiv:1205.3005)."}, "notes": ["The bands, and so the gap, were made self-consistent with spin–orbit coupling, with no atom moved.", "The crystal has an inversion, which with time reversal keeps every level twofold, so no band's spins are split.", "Coordinates of k are in the reciprocal axes of the conventional cell.", "The remaining notes are on the crystal's structure and ground state.", "The gap in r²SCAN+rVV10 is typically 20 to 30% too narrow, by our tests."], "structure": {"cell": {"a": 16.632, "b": 4.073, "c": 8.637, "beta": 119.39}, "sites": [["La", "4i", 0.2297, 0, 0.3081], ["La", "4i", 0.474, 0, 0.6875], ["N", "4i", 0.3267, 0, 0.6183], ["Te", "2a", 0, 0, 0], ["Se", "4i", 0.117, 0, 0.6704]], "relaxed_in": "r²SCAN+rVV10", "starting_structure": "a calculated one from the Alexandria database"}, "values": {"r²SCAN_gap_without_the_coupling_eV": 1.26, "r²SCAN_gap_with_the_coupling_eV": 1.21, "valence_top_at": "zone-boundary point k = (1, 0, −0.5)", "conduction_bottom_at": "zone-boundary point k = (1, 0, 0)", "valence_spin_splitting_meV": 0, "valence_spin_splitting_coefficient_α_eV_Å": 0, "conduction_spin_splitting_meV": 0, "conduction_spin_splitting_coefficient_α_eV_Å": 0}, "ground_state": {"method": "r²SCAN+rVV10", "program": "dft", "energy_above_hull_meV_per_atom": 102, "magnetic_order": "none"}, "notes_on_the_results": {"notes": ["Without the coupling, neither edge is a threefold level that lies clear of the other bands, so no split-off energy is given."]}, "run_times": {"this_property": ["r²SCAN single point, 2 runs (9 atoms): 9 s (40 k-points) and 23 s (200 k-points) on 4 vCPUs (AMD EPYC).", "r²SCAN single point with band energies (9 atoms, 40 k-points, bands at 98 k-points): 10 s on 16 vCPUs (AMD EPYC).", "r²SCAN single point with band energies (9 atoms, 40 k-points, bands at 42 k-points): 18 s on 4 vCPUs (AMD EPYC).", "r²SCAN+SOC single point with band energies (9 atoms, 40 k-points, with a search for the band edges over many further k-points): 25 s on 16 vCPUs (AMD EPYC).", "Together these used 13 vCPU-minutes."]}}